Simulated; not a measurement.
{"formula": "K3La(AsO4)2", "space_group": "P2_1", "property": "refractive index and optical absorption", "method": {"name": "r²SCAN by independent particles, moved to HSE06's gap, without excitons, local fields, phonons or spin–orbit coupling", "program": "dft", "known_error": "In our tests on 54 crystals with direct gaps over 1.2 eV, it missed the refractive index measured below the gap by 3% on average, while Abbe numbers were about a quarter too high, and absorption near the edge was often only half the measured."}, "notes": ["r²SCAN misplaces the f levels of La, so the transitions from or to them are unreliable.", "The onsets share the error of HSE06's gap. In our tests on 19 crystals other than halides to which it gave over 6 eV, HSE06 missed the measured gap, mostly an edge of absorption, by 0.65 eV on average, and was usually too narrow.", "The remaining notes are on the crystal's structure and ground state.", "The gap in r²SCAN is typically 20 to 30% too narrow, by our tests."], "values": {"refractive_index_at_long_wavelengths": 1.7, "electronic_permittivity": 2.88, "refractive_index_at_589_nm": 1.71, "birefringence_at_long_wavelengths": 0.007, "birefringence_at_589_nm": 0.007, "abbe_number": 53, "onset_of_direct_absorption_at_1_per_μm_eV": 6.6, "onset_above_band_gap_eV": 0.59, "onset_of_direct_absorption_at_10_per_μm_eV": 6.88, "direct_absorption_at_589_nm_per_μm": 0, "efficiency_of_an_ideal_solar_cell_0.5_μm_thick_by_direct_absorption_percent": 0.0}, "structure": {"cell": {"a": 7.618, "b": 5.882, "c": 9.945, "beta": 91.32}, "sites": [["K", "2a", 0.0089, 0, 0.1926], ["K", "2a", 0.1407, 0.5114, 0.4074], ["K", "2a", 0.3058, 0.9882, 0.917], ["La", "2a", 0.4907, 0.4843, 0.7089], ["As", "2a", 0.2559, 0.4874, 0.0842], ["As", "2a", 0.301, 0.0144, 0.574], ["O", "2a", 0.0385, 0.4735, 0.0995], ["O", "2a", 0.2093, 0.9926, 0.4179], ["O", "2a", 0.2218, 0.2439, 0.6559], ["O", "2a", 0.2616, 0.7776, 0.6645], ["O", "2a", 0.318, 0.4833, 0.9217], ["O", "2a", 0.3336, 0.73, 0.1564], ["O", "2a", 0.3505, 0.2624, 0.1647], ["O", "2a", 0.4831, 0.5701, 0.449]], "relaxed_in": "r²SCAN", "starting_structure": "a calculated one from the Materials Project"}, "ground_state": {"method": "r²SCAN", "program": "dft", "energy_above_hull_meV_per_atom": 0, "magnetic_order": "none"}, "notes_on_the_results": {"notes": ["Every transition is moved up by 1.11 eV, which makes the least direct gap 6.02 eV, as in HSE06. That is also its band gap, to within 0.02 eV.", "The transition across r²SCAN's least direct gap, at Γ, is weak: its Kane energy 2|p|²/m is 0.05 eV, as a mean over polarisations. The first transition at that point whose mean Kane energy is 1 eV or more lies 0.78 eV higher.", "Direct absorption that is under 1 per μm, but can still matter in a thick piece, begins at the least direct gap of 6.02 eV.", "Some polarisation reaches 1 per μm at 6.44 eV, and at 6.74 eV all of them do, a spread of 0.29 eV.", "Up to 13 eV, the mean ε₂, smoothed, has peaks of 3.8 at 8.6 eV and 3.0 at 11.4 eV."]}, "run_times": {"this_property": ["HSE06 single point with band energies (28 atoms, 18 k-points, bands at 1 k-point): 3.5 min on 16 vCPUs (AMD EPYC).", "r²SCAN single point with independent-particle optics, 2 runs (28 atoms, 48 k-points): 20 s (1 k-point for the optics, 81 empty bands) and 7.6 min (116 empty bands) on 16 vCPUs (AMD EPYC).", "Together these used 3.0 vCPU-hours."]}}